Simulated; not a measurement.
{"formula": "KAg2BiF8", "space_group": "P-1", "property": "effective masses", "method": {"name": "r²SCAN without spin–orbit coupling or phonons, as the bare bands' conductivity masses, averaged over each edge's carriers at 300 K", "program": "The DFT code and BoltzTraP2 26.3.1"}, "notes": ["A carrier's mass is the harmonic mean over directions.", "The distance to the next band is the least at one k-point, among the states within 0.1 eV of the edge.", "Spin–orbit coupling on its heavy atoms can change the masses markedly.", "The moments are held in their order, which a real crystal may have lost at 300 K. Another order, even of nearly the same energy, can halve or double a heavy mass.", "Values are capped at 50 mₑ. A heavier mass is only rough, and the interpolation's noise can make it far too light.", "Coordinates of k are in the reciprocal axes of the conventional cell.", "The remaining notes are on the crystal's structure and ground state.", "r²SCAN can choose the wrong magnetic order, or give one to a crystal that really has none."], "caution": "Some of these results are doubtful; see the notes after them.", "values": {"electron_mass_mₑ": 16, "electron_masses_by_direction_mₑ": {"at 9° from the normal to the ac plane": 6.6, "at 9° from a": 38, "at 6° from the normal to the ab plane": "over 50"}, "electron_density_of_states_mass_mₑ": 16, "effective_density_of_conduction_states_at_300_K_per_cm3": 1.6e+21, "conduction_bottom_at": "near k = (−0.05, 0.02, 0.25)", "distance_to_the_next_conduction_band_of_its_spin_eV": 3.54, "hole_mass_mₑ": 8.7, "hole_masses_by_direction_mₑ": {"at 18° from b": 4.9, "at 19° from [11−1]": 11, "at 27° from [1−11]": 20}, "hole_density_of_states_mass_mₑ": 8.7, "effective_density_of_valence_states_at_300_K_per_cm3": 6.5e+20, "valence_top_at": "zone-boundary point k = (0.5, 0.5, 0.5)", "distance_to_the_next_valence_band_of_its_spin_eV": 0.34}, "structure": {"cell": {"a": 4.162, "b": 5.645, "c": 8.066, "alpha": 83.07, "beta": 88.96, "gamma": 82.64}, "sites": [["K", "1a", 0, 0, 0], ["Ag", "2i", 0.4839, 0.4879, 0.2439], ["Bi", "1b", 0, 0, 0.5], ["F", "2i", 0.0598, 0.7424, 0.7482], ["F", "2i", 0.0757, 0.7352, 0.3042], ["F", "2i", 0.4484, 0.2321, 0.4642], ["F", "2i", 0.446, 0.2821, 0.9629]], "relaxed_in": "r²SCAN", "starting_structure": "a calculated one from the Alexandria database"}, "ground_state": {"method": "r²SCAN", "program": "dft", "energy_above_hull_meV_per_atom": 52, "magnetic_order": "antiferromagnetic"}, "notes_on_the_results": {"notes": ["Electrons, whose edge lies at a point near k = (−0.05, 0.02, 0.25): 6.57 mₑ at 9° from the normal to the ac plane, 37.9 at 9° from a and 140 at 6° from the normal to the ab plane, with a harmonic mean of 16.2. Their density-of-states mass, with all bands and valleys, is 16.3 mₑ. At the edge's own wavevector, the next band of its spin lies 4.04 eV higher. Among the states within 0.1 eV of the edge, that vertical distance falls to about 3.54 eV.", "HSE06 puts the conduction bottom at Γ, so the electrons' masses may differ from these.", "The gap of these bands, 1.17 eV, is well under HSE06's, 2.70, so their edges may be other states than the real ones, or have other shapes.", "The remaining notes are on the crystal's structure and ground state.", "Without a U, the gap in r²SCAN of a compound with moments on an open d shell can be several times too narrow."], "on_the_method": {"known_error": "We have no test on magnets or on bands as narrow as its electrons' and holes', whose masses depend strongly on the functional, and whose real carriers often hop as small polarons."}}, "run_times": {"this_property": ["r²SCAN single point with band energies, 5 runs (12 atoms, 216 k-points, spin-polarised): from 33 s (bands at 1 k-point) to 82 s (bands at 320 k-points) on 16 vCPUs (Intel Xeon), summing to 5.4 min.", "BoltzTraP2, band interpolation and Boltzmann transport (12 atoms, 6 bands, 427 irreducible k-points): 5 s on 4 vCPUs (AMD EPYC).", "Together these used 87 vCPU-minutes."]}}